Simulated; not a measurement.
{"conductor": "Cu (fcc)", "boundary": "Σ3 (111)[1-10] symmetric tilt boundary (the coherent twin)", "disorientation_deg": 60.0, "guest": "Cl", "series": ["The resistance that guests add to the Σ3 (111)[1-10] symmetric tilt boundary of Cu (fcc)", "The resistance that Cl adds to conductors' grain boundaries"], "method": "Landauer transmission at zero bias between two semi-infinite perfect crystals, from plane-wave PAW DFT in our DFT code, in r²SCAN, PBEsol and LAK (the meta-GGA of Lebeda, Aschebrock and Kümmel), all on one structure. The junction's potential comes from a slab of 66 atoms, with about 15 Å or more of each crystal, k-points that span 38 Å or more, a Gaussian smearing of 0.1 eV and no search for lower electronic states. Each crystal's potential comes from a bulk run of its own. The plane waves fade out smoothly around 450 eV in r²SCAN, 390 eV in PBEsol and 570 eV in LAK. The conductance per area, G, is averaged over the electrons' energies at 300 K, with the atoms at rest, and is summed over 403 inequivalent k-points in r²SCAN, which the program refined. With G₁ and G₂ the perfect crystals' ballistic conductances, the specific resistance is 1/G − (1/G₁ + 1/G₂)/2, a formula that takes the arriving electrons' directions to be randomised. 1 fΩ m² is 10⁻¹⁵ Ω m². Those sizes and methods are of the cell with 6.02 guests per nm². The clean boundary has the same cutoffs, in its own repeat.", "structure_found_by": "The clean boundary is flat, ordered and at 0 K. 3,379 trials on interatomic potentials, ranked by the learned potential PET-MAD, proposed its forms. r²SCAN relaxed the best in a periodic bicrystal, whose boundaries are about 12 Å apart, and this is the lowest that ended soundly, or the simplest that ties with it. It was then set between two perfect crystals at r²SCAN's lattice, which were held at the offset of that bicrystal's grains, and r²SCAN relaxed the 19 Å between them again, in a slab with about 7 Å or more of each. At 1.51 guests per nm², a learned potential proposed the guest's sites, r²SCAN relaxed 3 of them, and the lowest sound one was taken. Each denser cell starts from that site in a smaller repeat, with no new search, so it needn't be the lowest form at its coverage, and whether it would form wasn't calculated. Every cell was relaxed as a bicrystal with guests at one of its two boundaries, whose grains could part and slide, and then between perfect crystals as the clean one was. The guests are an ordered array, and not a random one. The dilute guest had no moment over 0.1 μB, so no cell has spin.", "tests": "On 15 ordered grain boundaries in 11 conductors, 25 Å of each crystal in the slab changed the resistance by at most 0.5%. Relaxing a region about 10 Å thicker around each of those boundaries changed its resistance by at most 2%. As a second code, SIESTA with TBtrans repeated 200 of our smaller ordered boundaries in PBEsol, on the same structures and by the same formula. Of those, 95 had a guest, and 183 were drawn at random. It gave no result on 2 more. Our DFT code's whole resistance differed from SIESTA's by a median 1.3%, and by at most 20%. In seven null tests, in which the guest was the host's own atom in a shaken supercell, the resistance came within 1.5% of the clean boundary's, and our margin for a real change is twice that. Without the refined run, what the guests add in the main method moved by a median 0.2% of the clean boundary's resistance, and by at most 3%, in 51 cells of 19 cases. A null test at copper's coherent twin was then 3.6% off, so without that run the margin is 7% at a boundary that reflects under a tenth.", "lab_check": "We found no usable measurement of what a known amount of an impurity adds to a boundary's resistance. On elemental metals' clean boundaries this method missed its lab check, as in earlier studies, since real polycrystals resisted up to several times as much.", "the_dilute_site": {"about": "In r²SCAN, PBEsol and RPBE, on r²SCAN's structures, scaled to each method's lattice, at a fixed length and at 0 K. A negative energy favours the boundary over the guest's lowest site in the bulk. In 20 tests, twice the area moved such an energy by about 0.04 eV on average (3 to 6% of the mean size), and by 0.2 eV at most. The lab check above isn't of these energies.", "sort": "in place of Cu", "distance_from_the_boundary's_plane_A": 2.0, "segregation_energy_eV": {"r²SCAN": 0.01, "PBEsol": 0.0, "RPBE": 0.01}}, "by_coverage": [{"guests_per_nm2": 1.51, "guests'_spacing_along_their_rows_and_between_those_A": [8.8, 7.6], "doubts": ["Some of these results are doubtful; see the notes after them."], "results": {"r²SCAN": {"specific_resistance_fOhm_m2": 0.258, "conductance_per_fOhm_m2": 0.8666, "perfect_crystal's_ballistic_conductance_per_fOhm_m2": 1.12, "percent_of_channels_reflected": 22.3, "program's_estimate_of_the_k_sum's_error_in_the_conductance_percent": 0.4}, "PBEsol": {"specific_resistance_fOhm_m2": 0.254, "conductance_per_fOhm_m2": 0.8681, "perfect_crystal's_ballistic_conductance_per_fOhm_m2": 1.11, "percent_of_channels_reflected": 22.1, "program's_estimate_of_the_k_sum's_error_in_the_conductance_percent": 0.4}, "LAK": {"specific_resistance_fOhm_m2": 0.262, "conductance_per_fOhm_m2": 0.8631, "perfect_crystal's_ballistic_conductance_per_fOhm_m2": 1.11, "percent_of_channels_reflected": 22.6, "program's_estimate_of_the_k_sum's_error_in_the_conductance_percent": 0.4}}, "clean_boundary's_specific_resistance_fOhm_m2": {"r²SCAN": 0.0251, "PBEsol": 0.0266, "LAK": 0.0257}, "added_resistance_fOhm_m2": {"r²SCAN": 0.232, "PBEsol": 0.228, "LAK": 0.236}, "added_as_percent_of_the_clean": {"r²SCAN": 925, "PBEsol": 855, "LAK": 919}, "agreement": "All 3 methods with a value have it raise the resistance, by 855% to 925%.", "in_r²SCAN": {"guest's_neighbours_within_1.25_times_its_shortest_bonds_A": {"Cu": [2.57, 2.57, 2.57, 2.6, 2.6, 2.6, 2.6, 2.6, 2.6, 2.69, 2.69, 2.69]}, "widening_over_the_clean_boundary_A": 0.08, "grains'_slide_from_the_start_A": 0.0, "largest_change_in_a_distance_under_3.5_A_from_the_start_A": 0.01, "guest's_Bader_charge_e": -0.6}, "notes_on_the_results": {"doubts": ["In r²SCAN and PBEsol and LAK this cell or the clean one lacks the second, refined self-consistent run, so their difference is less sure."]}}, {"guests_per_nm2": 3.01, "guests'_spacing_along_their_rows_and_between_those_A": [5.1, 6.6], "doubts": ["Some of these results are doubtful; see the notes after them."], "results": {"r²SCAN": {"specific_resistance_fOhm_m2": 0.502, "conductance_per_fOhm_m2": 0.7148, "perfect_crystal's_ballistic_conductance_per_fOhm_m2": 1.12, "percent_of_channels_reflected": 35.9, "program's_estimate_of_the_k_sum's_error_in_the_conductance_percent": 0.3}, "PBEsol": {"specific_resistance_fOhm_m2": 0.483, "conductance_per_fOhm_m2": 0.7242, "perfect_crystal's_ballistic_conductance_per_fOhm_m2": 1.11, "percent_of_channels_reflected": 35.0, "program's_estimate_of_the_k_sum's_error_in_the_conductance_percent": 0.4}, "LAK": {"specific_resistance_fOhm_m2": 0.517, "conductance_per_fOhm_m2": 0.7067, "perfect_crystal's_ballistic_conductance_per_fOhm_m2": 1.11, "percent_of_channels_reflected": 36.6, "program's_estimate_of_the_k_sum's_error_in_the_conductance_percent": 0.3}}, "clean_boundary's_specific_resistance_fOhm_m2": {"r²SCAN": 0.0251, "PBEsol": 0.0266, "LAK": 0.0257}, "added_resistance_fOhm_m2": {"r²SCAN": 0.477, "PBEsol": 0.456, "LAK": 0.492}, "added_as_percent_of_the_clean": {"r²SCAN": 1900, "PBEsol": 1712, "LAK": 1915}, "agreement": "All 3 methods with a value have it raise the resistance, by 1712% to 1915%.", "in_r²SCAN": {"guest's_neighbours_within_1.25_times_its_shortest_bonds_A": {"Cu": [2.53, 2.53, 2.56, 2.56, 2.57, 2.58, 2.59, 2.59, 2.61, 2.72, 2.72, 2.72]}, "widening_over_the_clean_boundary_A": 0.17, "grains'_slide_from_the_start_A": 0.01, "largest_change_in_a_distance_under_3.5_A_from_the_start_A": 0.15, "guest's_Bader_charge_e": -0.61}, "notes_on_the_results": {"doubts": ["In r²SCAN and PBEsol and LAK this cell or the clean one lacks the second, refined self-consistent run, so their difference is less sure."]}}, {"guests_per_nm2": 6.02, "guests'_spacing_along_their_rows_and_between_those_A": [4.4, 3.8], "doubts": ["Some of these results are doubtful; see the notes after them."], "results": {"r²SCAN": {"specific_resistance_fOhm_m2": 6.24, "conductance_per_fOhm_m2": 0.1402, "perfect_crystal's_ballistic_conductance_per_fOhm_m2": 1.12, "percent_of_channels_reflected": 87.4, "program's_estimate_of_the_k_sum's_error_in_the_conductance_percent": 0.8}, "PBEsol": {"specific_resistance_fOhm_m2": 4.97, "conductance_per_fOhm_m2": 0.1704, "perfect_crystal's_ballistic_conductance_per_fOhm_m2": 1.11, "percent_of_channels_reflected": 84.7, "program's_estimate_of_the_k_sum's_error_in_the_conductance_percent": 0.7}, "LAK": {"specific_resistance_fOhm_m2": 7.4, "conductance_per_fOhm_m2": 0.1206, "perfect_crystal's_ballistic_conductance_per_fOhm_m2": 1.12, "percent_of_channels_reflected": 89.2, "program's_estimate_of_the_k_sum's_error_in_the_conductance_percent": 0.8}}, "clean_boundary's_specific_resistance_fOhm_m2": {"r²SCAN": 0.0251, "PBEsol": 0.0266, "LAK": 0.0257}, "added_resistance_fOhm_m2": {"r²SCAN": 6.21, "PBEsol": 4.95, "LAK": 7.37}, "added_as_percent_of_the_clean": {"r²SCAN": 24728, "PBEsol": 18562, "LAK": 28719}, "agreement": "All 3 methods with a value have it raise the resistance, by 18562% to 28719%.", "in_r²SCAN": {"guest's_neighbours_within_1.25_times_its_shortest_bonds_A": {"Cu": [2.28, 2.28, 2.45]}, "widening_over_the_clean_boundary_A": 2.18, "grains'_slide_from_the_start_A": 3.49, "largest_change_in_a_distance_under_3.5_A_from_the_start_A": 3.7, "guest's_Bader_charge_e": -0.6}, "notes_on_the_results": {"doubts": ["From its start at the searched site the grains slid by 3.5 Å, and neighbours' distances changed by up to 3.7 Å. So the boundary has changed its form, and the added resistance includes that.", "The guests push the grains 2.2 Å further apart, so they may have parted them, and no method here has dispersion.", "In r²SCAN and PBEsol and LAK this cell or the clean one lacks the second, refined self-consistent run, so their difference is less sure."]}}], "the_boundary": {"about": "In r²SCAN, for the clean boundary in the periodic bicrystal. A bond joins atoms within 3.05 Å. An atom is disturbed if its neighbours lie, as a root mean square, over a tenth of the shortest bond from their places in either grain. So small an energy is sensitive to the k-points. ", "lattice_constants_A": [3.576, 3.576, 3.576], "energy_J_m2": 0.024, "excess_volume_A3_per_A2": 0.0, "repeat's_area_A2": 5.5, "the_boundary's_plane_is": "a mirror", "disturbed_atoms_per_nm2": 18.1, "net_bonds_missing_per_nm2": 0.0, "shortest_distances_A": {"bicrystal": {"Cu–Cu": 2.53}, "bulk": {"Cu–Cu": 2.53}}}, "structure_at_6.02_guests_per_nm2": {"guest's_place_among_the_atoms_between_counted_from_0": 8, "repeat_in_the_plane_A": [[3.7926, 2.1896, 0.0], [-3.7926, 2.1896, 0.0]], "lower_crystal": {"fills_the_heights_below_A": 5.018, "vectors_A": [[1.2642, -2.1896, 0.0], [2.5284, 0.0, 0.0], [1.2642, -0.7299, 2.0644]], "atoms_A": [["Cu", 0.172, 2.092, 6.05]]}, "atoms_between_A": [["Cu", 0.167, 2.095, 6.055], ["Cu", 2.703, 2.087, 6.044], ["Cu", -2.351, 2.092, 6.044], ["Cu", 1.453, 1.352, 8.092], ["Cu", 0.166, 3.55, 8.123], ["Cu", -1.094, 1.368, 8.123], ["Cu", 1.484, 2.81, 10.073], ["Cu", 0.206, 0.596, 10.073], ["Cl", 0.687, 1.794, 11.958], ["Cu", 0.95, 1.641, 14.387], ["Cu", -1.582, 1.642, 14.498], ["Cu", -0.317, 3.833, 14.498], ["Cu", 2.201, 2.365, 16.493], ["Cu", -2.845, 2.385, 16.493], ["Cu", -0.307, 2.366, 16.498], ["Cu", 0.949, 3.105, 18.552], ["Cu", -1.578, 3.1, 18.554], ["Cu", -0.319, 0.91, 18.552], ["Cu", 0.949, 1.641, 20.616], ["Cu", -1.578, 1.641, 20.62], ["Cu", -0.315, 3.83, 20.62], ["Cu", -0.314, 2.37, 22.681], ["Cu", -2.842, 2.37, 22.68], ["Cu", 2.215, 2.37, 22.68]], "upper_crystal": {"fills_the_heights_above_A": 23.714, "vectors_A": [[-1.2642, 2.1896, 0.0], [-2.5284, 0.0, 0.0], [-1.2642, 0.7299, 2.0644]], "atoms_A": [["Cu", -2.841, 3.829, 20.617]]}}, "notes_on_the_results": {"doubts": ["In r²SCAN the guest hardly binds to this boundary, if at all, so it wouldn't gather there. Its site lies 2.0 Å from the plane."]}, "run_times": ["r²SCAN relaxation between two leads, in our DFT code, 2 runs (15 to 42 atoms): 8 to 83 s each on 16 vCPUs (AMD EPYC).", "r²SCAN relaxation of a bicrystal and its third vector, in our DFT code, 2 runs (144 atoms): 11 to 12 s each on one H200.", "r²SCAN relaxation between two leads, in our DFT code, 2 runs (90 to 168 atoms): 14 to 18 s each on one H200.", "r²SCAN transmission in our DFT code, 2 runs (138 to 264 atoms): 1,326 to 7,129 s each on 32 vCPUs (Intel Xeon).", "PBEsol transmission in our DFT code, 2 runs (138 to 264 atoms): 1,262 to 3,235 s each on 32 vCPUs (Intel Xeon).", "LAK transmission in our DFT code (264 atoms): 328 s on one H200.", "r²SCAN transmission in our DFT code, 2 runs (23 to 66 atoms): 49 to 332 s each on 16 vCPUs (AMD EPYC).", "PBEsol transmission in our DFT code, 2 runs (23 to 66 atoms): 47 to 857 s each on 16 vCPUs (AMD EPYC, Intel Xeon).", "LAK transmission in our DFT code, 2 runs (23 to 66 atoms): 79 to 406 s each on 16 vCPUs (AMD EPYC, Intel Xeon).", "r²SCAN relaxation of a bicrystal and its third vector, in our DFT code, 4 runs (36 to 72 atoms): 10 to 242 s each on 16 vCPUs (AMD EPYC).", "LAK transmission in our DFT code (138 atoms): 5,266 s on 32 vCPUs (Intel Xeon)."]}